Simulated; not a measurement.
{"formula": "La2ZnPtO6", "space_group": "P2_1/c", "property": "point defect", "of": {"defect": "Zn vacancy"}, "method": {"name": "HSE06 supercell at one k-point, with the atoms held where r²SCAN left them after a search in PBEsol, and corrected for its size", "program": "VASP 6.6.1, with our DFT code for the band gap and the permittivities, and pydefect 0.10.1 for the correction", "known_error": "This sort of defect wasn't checked systematically, but donors' levels deeper than 0.1 eV were 0.3 eV from measured ones on average, and anion vacancies' 0.5 eV; it binds localised holes less deeply than our study in r²SCAN, by up to 2 eV in the widest gaps."}, "notes": ["Charges from +2 to −2 were calculated, in a supercell of 80 atoms whose images lie 11.2 Å apart. There, at one mean-value k-point, away from Γ, VASP relaxed 32 defect structures with PBEsol, and then, with r²SCAN, the best at each charge that the defect held. A relaxation stops, often at its first step in the second functional, once it is predicted to gain under 4 meV more in the first or 8 meV in the second, and that gain is counted. One that runs out of steps may have up to 50 meV left. The size correction (after Kumagai and Oba) uses a static permittivity of 20 to 21 by axis.", "At a charge of 0 or above, the vacancy's holes can bond the anions around it in many ways. So further starting structures brought those anions together, or moved one towards the empty site. The most promising new structures, if any, were also relaxed in r²SCAN, and count where it finds them clearly lower. A still lower one isn't ruled out.", "In such a compound of Pt, HSE06's gap may be too wide as well as too narrow, and the levels' depths err with it.", "The remaining notes are on the crystal's structure and ground state.", "The gap of an oxide of Zn, Cd, In or tetravalent Sn in r²SCAN is often half the real one."], "caution": "Some of these results are doubtful; see the notes after them.", "structure": {"cell": {"a": 5.591, "b": 5.7, "c": 9.703, "beta": 125.19}, "sites": [["La", "4e", 0.2607, 0.0494, 0.7495], ["Zn", "2a", 0, 0, 0], ["Pt", "2d", 0.5, 0, 0.5], ["O", "4e", 0.1648, 0.0213, 0.2525], ["O", "4e", 0.2553, 0.7037, 0.0464], ["O", "4e", 0.3462, 0.2106, 0.0475]], "relaxed_in": "r²SCAN", "starting_structure": "a calculated one from the Open Quantum Materials Database"}, "values": {"host_band_gap_eV": 3.35, "stable_charges": [0, -1, -2], "further_charges_may_be_stable": true, "transition_levels": [{"charges": "0/-1", "above_valence_band_eV": null, "below_conduction_band_eV": null}, {"charges": "-1/-2", "above_valence_band_eV": null, "below_conduction_band_eV": null}]}, "ground_state": {"method": "r²SCAN", "program": "our DFT code", "energy_above_hull_meV_per_atom": 0, "magnetic_order": "none"}, "notes_on_the_results": {"notes": ["VASP then ran HSE06 on two of the defect's structures and on the perfect cell, with the atoms held. Those are the states that were stable in r²SCAN or might become so, and the hybrid hasn't tested any other charge. The valence-band top is the perfect cell's highest level, moved by r²SCAN's step from its k-point to the true top, and the gap of 3.3 eV is HSE06's by our DFT code. These values leave out spin–orbit coupling, which narrows the ground state's gap by 0.10 eV.", "A carrier is widely spread in the hybrid. In so small a cell its exchange with itself and the size correction then make its level too deep, so that isn't settled. In our tests such acceptors came out 0.15 to 0.35 eV deeper than measured.", "As the Fermi level rises through the gap, the defect's charge goes from 0 to −1, then −2. (0/−1) isn't settled: at a charge of 0, a further hole may well be held like the one before it, but this method can't show by how much. (−1/−2) isn't settled, and came out 0.38 eV above the valence-band top and 2.97 eV below the conduction-band bottom. It isn't known whether the defect can turn positive.", "Counting from the valence-band top, the study from r²SCAN's energies, in the same gap, has (0/−1) not settled; (−1/−2) at 0.58 eV. That study's energy at a charge of −1 isn't plain r²SCAN's, whose self-interaction tends to spread a carrier. The trapped hole's energy is taken from its orbital, as calculated in the same structure without that carrier.", "At a charge of −2, its 6 nearest O (at first 2.07 to 2.09 Å away) move about 0.1 Å outwards. At a charge of −1, with one unpaired electron and 63% of the atoms' spin on one Pt and one O, its 6 nearest O (at first 2.07 to 2.09 Å away) move about 0.1 Å outwards.", "At a charge of −1 a carrier has a wide orbital, which in so small a cell gains up to 0.13 eV too much by exchange with itself, so it may be bound that much less. With self-interaction taken out, the study in r²SCAN traps a hole 0.58 eV from the valence-band top, at a charge of −1. Methods can differ by half an eV or more on such a carrier, even on one structure."]}, "run_times": {"this_property": ["Our DFT code, r²SCAN single point (20 atoms, 36 k-points): 14 s on 4 vCPUs (AMD EPYC).", "Our DFT code, HSE06 single point (20 atoms, 32 k-points): 90 s on 16 vCPUs (AMD EPYC).", "Our DFT code, r²SCAN single point with band energies (20 atoms, 72 k-points, bands at 4 k-points): 20 s on 4 vCPUs (AMD EPYC).", "Our DFT code, r²SCAN DFPT Γ-point phonons, permittivity and Born charges with their ground state (20 atoms, 75 k-points, further k-points of its own for the field's response): 84 s on 16 vCPUs (AMD EPYC).", "pydefect, finite-size charge corrections, 29 runs: 2 to 9 s each on 4 vCPUs, summing to 86 s.", "Its runs, timed or not, include those on the perfect crystal, and the semilocal search for the defect's structures."]}}